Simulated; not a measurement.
{"formula": "Pd8Zn3P2", "space_group": "Cmmm", "property": "band gap", "method": {"name": "HSE06, without phonons or spin–orbit coupling", "program": "dft", "known_error": "In our tests HSE06 closed several narrow gaps, of up to 0.3 eV, and an optical one of 0.75 eV. A zero can also be false where the real crystal has a lower symmetry."}, "caution": "The crystal's structure or ground state is in some doubt; see the notes after the results.", "structure": {"cell": {"a": 8.051, "b": 12.482, "c": 3.906}, "sites": [["Pd", "4i", 0, 0.1195, 0], ["Pd", "4i", 0, 0.3456, 0], ["Pd", "8q", 0.2552, 0.1377, 0.5], ["Zn", "2c", 0.5, 0, 0.5], ["Zn", "4g", 0.2621, 0, 0], ["P", "4j", 0, 0.2347, 0.5]], "relaxed_in": "r²SCAN", "starting_structure": "a calculated one from the Alexandria database"}, "values": {"band_gap_eV": 0.0}, "ground_state": {"method": "r²SCAN", "program": "dft", "energy_above_hull_meV_per_atom": 70, "band_gap_eV": 0.0, "magnetic_order": "none"}, "notes_on_the_results": {"notes": ["The remaining notes are on the crystal's structure and ground state.", "The crystal's relaxation moved far from the starting structure."]}, "run_times": {"this_property": ["HSE06 single point with band energies (13 atoms, 105 k-points, bands at 8 k-points): 45 s on 16 vCPUs (Intel Xeon)."]}}